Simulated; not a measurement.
{"formula": "Cu2Se3", "space_group": "Fdd2", "property": "orbital make-up of the electronic states", "method": {"name": "r²SCAN, with Löwdin's projections of the states", "program": "our DFT code", "known_error": "In our tests on 61 crystals, our DFT code and VASP agreed within 0.05 eV on a centre and 1 point on a share nine times in ten, but another choice of orbitals often changes a share by 10 to 60% of itself, and typically moves a centre by 0.1 eV, or by 0.3 for an early metal's d and 0.7 for a metal's p."}, "notes": ["Our DFT code projects the states on free atoms' orbitals, made orthogonal by Löwdin's method, and our own script averages over energy, so counts and shares are approximate.", "A shell's centre is the mean energy of the middle 80% of its filled states, over all its element's atoms, and its marks are the means around their 10% and 90% points. Its count includes its share of the bonds, so a formally empty shell has one too.", "Energies are from the Fermi level, and states are counted down to −12 eV, or −17 for Se 4p. A shell may have gaps between its marks, so its centre is a mean and needn't be a level. Weight in a distant band can pull a mark far out, and the centre too.", "Densities of states are of both spins, and are converged to about 5%, except beside narrow peaks and in dips. Those at the Fermi level are averaged over about 0.1 eV, so beside a steep edge they take in its tail.", "The rest of the states lies in shells that aren't named, such as most elements' outer s, or in no orbital, as between the atoms. Most metals' empty p shells aren't projected on, so their neighbours' counts and shares take in part of that weight.", "These states are calculated without spin–orbit coupling, which would split Se 4p."], "structure": {"cell": {"a": 11.18, "b": 17.885, "c": 4.232}, "sites": [["Cu", "16b", 0.11, 0.1975, 0], ["Se", "8a", 0, 0, 0.0953], ["Se", "16b", 0.0542, 0.3258, 0.1731]], "relaxed_in": "r²SCAN", "starting_structure": "a calculated one from the Alexandria database"}, "values": {"filled_shells": {"Cu 3d": {"electrons_per_atom": 9.6, "centre_eV": -3.08, "lower_mark_eV": -4.5, "upper_mark_eV": -2.0}, "Se 4p": {"electrons_per_atom": 4.5, "centre_eV": -3.64, "lower_mark_eV": -6.1, "upper_mark_eV": -1.1}}, "states_at_the_fermi_level_per_eV_per_atom": 0.35, "mean_states_per_eV_per_atom_in_ranges_from_the_fermi_level": {"−1.5 to 0 eV": 0.41, "−0.3 to 0 eV": 0.26, "0 to 0.3 eV": 0.46, "0 to 1.5 eV": 0.3}, "shares_at_the_fermi_level_percent": {"Se 4p": 66, "Cu 3d": 26, "the rest": 8}, "states_at_the_fermi_level_per_eV_per_atom_of_its_element": {"Cu 3d": 0.22, "Se 4p": 0.38}}, "ground_state": {"method": "r²SCAN", "program": "our DFT code", "energy_above_hull_meV_per_atom": 99, "magnetic_order": "none"}, "notes_on_the_results": {"notes": ["Within 1.5 eV of the Fermi level the density of states, per eV and atom and averaged over about 0.1 eV, is highest (0.74) at the lower end of that range. Unaveraged, it is under 0.002, as in a gap or a very light band, from about +0.97 to +1.32 eV."]}, "run_times": {"this_property": ["Our DFT code, r²SCAN single point with density of states (10 atoms, 9×9×9 k-mesh, 17×17×17 k-mesh for the density of states): 1.9 min on 16 vCPUs (AMD EPYC)."]}}